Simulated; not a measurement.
{"material": "SnSSe (Se–Sn–S from the bottom) on ZrS₂, antiparallel", "series": ["One layer on ZrS₂, antiparallel, on a common lattice: the upper layer changes", "SnSSe (Se–Sn–S from the bottom) on one layer, antiparallel, on a common lattice: the lower layer changes"], "method": "Plane-wave PAW DFT in VASP, with static nuclei and a dipole correction, for a free-standing stack. It's relaxed in r²SCAN+rVV10 at 380 eV and 12×12 k-points, and again in each of rev-vdW-DF2, optB86b-vdW and LDA, on that method's own lattice. The layers are strained to one lattice, at which their tensions cancel, so there is no moiré. HSE06-D3(BJ) gives single points on the r²SCAN+rVV10 structures, at 350 eV and 9×9 k-points. Levels are generalised Kohn–Sham ones, on the mesh and the lines of symmetry, or for HSE06 on its mesh and at the main method's edges and valleys. Spin–orbit coupling is left out unless it's named, and starts with spin were tried in r²SCAN+rVV10. Each layer's type of structure is assumed, and it may never have been made in that form. The whole upper layer is shifted along the cell's long diagonal, and at each shift only its mean place in the plane is held. Each stacking keeps its symmetry, which in the hollows is threefold. Barriers and stresses are read from a Fourier series through those energies and slopes. Real bilayers switch by moving their walls, so the barrier gives no coercive field. The FFT grids are set by hand, so that compared runs share them, and VASP warns wherever one is under its accurate size.", "definitions": "In the eclipsed stacking the facing anions lie over each other, and the hollow ones are a third and two thirds of the cell's long diagonal from it. A stacking's letters are its planes' sites from the bottom, with capitals for the anions and a space between layers. Two layers are parallel if the sites run the same way from the first plane of each to its second. The binding energy is against the layers alone on the same lattice, per area of one interface, and a spacing is between the facing planes of atoms. The potential's step is the electrostatic potential in the vacuum above less that below, and so is positive where the dipole points up. An electron's vacuum level is that much higher below than above. The polarisation is the dipole per area, which is ε₀ times the step. The moved electrons are those that cross the middle of a gap as the layers are put together.", "known_errors": ["Against measurements, r²SCAN+rVV10's mean absolute error, as a share of their mean, is 16% for the steps of BN's and four dichalcogenides' parallel stacks of 2 to 6 layers (chiefly Wang et al., arXiv:2108.07659, and Cao et al., arXiv:2407.20303; 14 values, mostly too low; 18% in changes between like cases, with 13 of 16 the right way; mark met); 2.8% for a BN bilayer's steps up to 1.7 GPa (arXiv:2609.30491; 5 values, mostly too high; 13% in changes between like cases, with 10 of 10 the right way; mark met); 6% for the splittings at K between the layers of WSe₂ (2 values; 36% in changes between like cases, with 1 of 1 the right way; mark met); 7% for bilayers' shear modes (10 values, mostly too low; 29% in changes between like cases, with 4 of 4 the right way; mark met); 6% for their breathing modes (7 values, mostly too low; 48% in changes between like cases, with 5 of 5 the right way; mark met); 51% for a shear wall's width in WS₂ (Weston et al., arXiv:1911.12664, who don't define it; 1 value, too high; mark missed); 0.3% for hexagonal layers' lattice constants, against their bulk crystals' (11 values, mostly too high; 2.2% in changes between like cases, with 53 of 53 the right way; mark met); 1.6% for the distances between layers' middles, against their bulk crystals' (13 values, mostly too high; 3.4% in changes between like cases, with 67 of 67 the right way; mark met). The marks are our own, and were set beforehand.", "Barriers and binding energies weren't checked against measurements. In an early sample of these bilayers, the bridge's energy differs from the RPA's by 6% (40 cases, and 30% at worst) in r²SCAN+rVV10, and by 77% (40 cases, mostly above, and 124% at worst) in HSE06-D3(BJ). Neither the RPA nor HSE06-D3(BJ) has its own spacings, on which that energy depends steeply.", "The LDA has no long-range dispersion. Its binding energies in an early sample of bilayers differ from r²SCAN+rVV10's by 34% (144 cases, mostly below, and 50% at worst).", "In an early sample, Quantum ESPRESSO differs from VASP by 7% (47 cases, mostly below, and at worst −9.9 against +1.9 mV) in the step, and 11% (56 cases, mostly below, and 18% at worst) in the bridge's energy. Each such percentage is the sum of the differences' sizes over the sum of the values'. A later case can differ by more than the sample's worst.", "A Janus layer's own step differs between the codes through Quantum ESPRESSO's potentials, which were made for PBE. In one MoSSe layer its step is 11% under VASP's with PseudoDojo's and 5% over with SG15's, while harder potentials move VASP's by under 2%.", "Band edges and gaps weren't checked against measurements. These methods' gaps, HSE06's included, are usually under a free layer's quasiparticle gap."], "layers_from_the_bottom": [{"layer": "ZrS₂", "structure": "octahedral (T)", "r²SCAN+rVV10": {"own_lattice_constant_A": 3.677, "strain_percent": 0.79, "size_of_its_own_step_V": 0.0}}, {"layer": "SnSSe (Se–Sn–S from the bottom)", "structure": "octahedral (T)", "r²SCAN+rVV10": {"own_lattice_constant_A": 3.736, "strain_percent": -0.81, "size_of_its_own_step_V": 0.303}}], "symmetry": "The two hollow stackings aren't related by symmetry, so they can differ in energy, and their dipoles needn't be opposite.", "lattice_constant_A": {"r²SCAN+rVV10": 3.706, "rev-vdW-DF2": 3.706, "optB86b-vdW": 3.7, "LDA": 3.65}, "binding_energy_in_the_lower_hollow_meV_per_A2": {"r²SCAN+rVV10": 16.58, "LDA": 12.59}, "stackings": {"first hollow": {"sites": "AbC AcB", "spacing_A": {"r²SCAN+rVV10": 3.088, "rev-vdW-DF2": 2.991, "optB86b-vdW": 2.996, "LDA": 2.822}, "potential's_step_mV": {"r²SCAN+rVV10": -235.7, "rev-vdW-DF2": -241.2, "optB86b-vdW": -238.7, "LDA": -168.8, "HSE06-D3(BJ)": -282.9}, "upward_force_left_on_the_upper_layer_eV_per_A_per_cell": {"HSE06-D3(BJ)": -0.104}, "electrons_moved_up_1e12_per_cm2": {"r²SCAN+rVV10": [-1.51]}, "shear_mode_of_rigid_layers_per_cm": {"r²SCAN+rVV10": 17.6, "rev-vdW-DF2": 17.7, "optB86b-vdW": 17.7, "LDA": 19.3}, "breathing_mode_of_rigid_layers_per_cm": {"r²SCAN+rVV10": 34.5, "rev-vdW-DF2": 35.5, "optB86b-vdW": 35.3, "LDA": 39.3}, "gap_eV": {"r²SCAN+rVV10": 1.098, "rev-vdW-DF2": 0.679, "rev-vdW-DF2 with spin–orbit coupling": 0.535, "optB86b-vdW": 0.67, "LDA": 0.609, "HSE06": 1.482}, "valence_and_conduction_edges_against_the_vacuum_above_eV": {"r²SCAN+rVV10": [-6.584, -5.485], "rev-vdW-DF2": [-6.355, -5.676], "rev-vdW-DF2 with spin–orbit coupling": [-6.215, -5.68], "optB86b-vdW": [-6.309, -5.639], "LDA": [-6.286, -5.677], "HSE06": [-6.818, -5.336]}, "their_places": {"r²SCAN+rVV10": ["Γ, with 1% and 99% on the layers from the bottom", "M, with 99% and 1% on the layers from the bottom"], "rev-vdW-DF2 with spin–orbit coupling": ["Γ, with 1% and 99% on the layers from the bottom", "M, with 98% and 2% on the layers from the bottom"], "HSE06": ["Γ, with 1% and 99% on the layers from the bottom", "M, with 99% and 1% on the layers from the bottom"]}}, "second hollow": {"sites": "AbC BaC", "energy_over_the_first_hollow_meV_per_cell": {"r²SCAN+rVV10": 13.24, "optB86b-vdW": 16.1, "LDA": 24.69, "HSE06-D3(BJ)": 20.34}, "spacing_A": {"r²SCAN+rVV10": 3.183, "rev-vdW-DF2": 3.086, "optB86b-vdW": 3.091, "LDA": 2.954}, "potential's_step_mV": {"r²SCAN+rVV10": -285.0, "rev-vdW-DF2": -306.7, "optB86b-vdW": -305.2, "LDA": -256.2, "HSE06-D3(BJ)": -319.4}, "upward_force_left_on_the_upper_layer_eV_per_A_per_cell": {"HSE06-D3(BJ)": -0.103}, "electrons_moved_up_1e12_per_cm2": {"r²SCAN+rVV10": [-0.52]}, "shear_mode_of_rigid_layers_per_cm": {"r²SCAN+rVV10": 13.3, "rev-vdW-DF2": 12.8, "optB86b-vdW": 12.9, "LDA": 11.7}, "breathing_mode_of_rigid_layers_per_cm": {"r²SCAN+rVV10": 33.1, "rev-vdW-DF2": 34.0, "optB86b-vdW": 33.9, "LDA": 35.2}, "gap_eV": {"r²SCAN+rVV10": 1.0, "rev-vdW-DF2": 0.562, "rev-vdW-DF2 with spin–orbit coupling": 0.419, "optB86b-vdW": 0.556, "LDA": 0.465, "HSE06": 1.396}, "valence_and_conduction_edges_against_the_vacuum_above_eV": {"r²SCAN+rVV10": [-6.581, -5.581], "rev-vdW-DF2": [-6.354, -5.791], "rev-vdW-DF2 with spin–orbit coupling": [-6.213, -5.794], "optB86b-vdW": [-6.307, -5.751], "LDA": [-6.281, -5.816], "HSE06": [-6.817, -5.421]}, "their_places": {"r²SCAN+rVV10": ["Γ, with 0% and 100% on the layers from the bottom", "M, with 85% and 15% on the layers from the bottom"], "rev-vdW-DF2 with spin–orbit coupling": ["Γ, with 0% and 100% on the layers from the bottom", "M, with 82% and 18% on the layers from the bottom"], "HSE06": ["Γ, with 0% and 100% on the layers from the bottom", "M, with 85% and 15% on the layers from the bottom"]}}, "bridge": {"sites": "midway between the hollows", "energy_over_the_first_hollow_meV_per_cell": {"r²SCAN+rVV10": 19.25, "LDA": 24.84, "HSE06-D3(BJ)": 30.16}, "spacing_A": {"r²SCAN+rVV10": 3.225, "LDA": 2.973}, "potential's_step_mV": {"r²SCAN+rVV10": -246.5, "LDA": -179.0, "HSE06-D3(BJ)": -290.3}, "upward_force_left_on_the_upper_layer_eV_per_A_per_cell": {"HSE06-D3(BJ)": -0.1}}, "eclipsed": {"sites": "AbC CbA", "energy_over_the_first_hollow_meV_per_cell": {"r²SCAN+rVV10": 71.94, "optB86b-vdW": 73.57, "LDA": 71.19, "HSE06-D3(BJ)": 114.72}, "spacing_A": {"r²SCAN+rVV10": 3.685, "rev-vdW-DF2": 3.562, "optB86b-vdW": 3.563, "LDA": 3.444}, "potential's_step_mV": {"r²SCAN+rVV10": -216.3, "rev-vdW-DF2": -221.1, "optB86b-vdW": -221.6, "LDA": -138.1, "HSE06-D3(BJ)": -263.5}, "upward_force_left_on_the_upper_layer_eV_per_A_per_cell": {"HSE06-D3(BJ)": -0.087}}}, "sliding_between_the_hollows": {"change_in_the_step_from_the_first_to_the_second_mV": {"r²SCAN+rVV10": -49.3, "rev-vdW-DF2": -65.6, "optB86b-vdW": -66.4, "LDA": -87.4, "HSE06-D3(BJ)": -36.6}, "half_the_change_in_polarisation_pC_per_m": {"r²SCAN+rVV10": 0.218, "rev-vdW-DF2": 0.29, "optB86b-vdW": 0.294, "LDA": 0.387, "HSE06-D3(BJ)": 0.162}, "methods_agree_on_that_change's_sign": "yes", "methods_agree_on_the_lower_hollow": "yes", "barrier_from_the_lower_hollow_meV_per_cell": {"r²SCAN+rVV10": 19.95, "LDA": 27.6}, "barrier_from_the_lower_hollow_meV_per_A2": {"r²SCAN+rVV10": 1.677, "LDA": 2.392}, "barrier_from_the_higher_hollow_meV_per_cell": {"r²SCAN+rVV10": 6.71, "LDA": 2.91}, "largest_shear_stress_out_of_the_lower_hollow_MPa": {"r²SCAN+rVV10": 349.0, "optB86b-vdW": 367.0, "LDA": 451.0}}, "r²SCAN+rVV10_along_the_long_diagonal": {"shift_from_the_eclipsed_stacking_A": [0.0, 1.07, 2.14, 2.674, 3.209, 3.744, 4.279, 5.349], "energy_meV_per_cell": [71.94, 45.14, 0.0, 9.58, 19.25, 17.89, 13.24, 46.99], "spacing_A": [3.685, 3.429, 3.088, 3.157, 3.225, 3.214, 3.183, 3.448], "potential's_step_mV": [-216.3, -214.5, -235.7, -233.0, -246.5, -271.6, -285.0, -232.3]}, "r²SCAN+rVV10_structure_in_the_first_hollow": {"cell_A": [[3.2094, -1.8529, 0.0], [3.2094, 1.8529, 0.0], [0.0, 0.0, 24.0]], "fractional_positions": {"S": "0.0000 0.0000 0.3122; 0.6667 0.6667 0.4313; 0.3333 0.3333 0.6878", "Zr": "0.3333 0.3333 0.3717", "Se": "0.0000 0.0000 0.5600", "Sn": "0.6667 0.6667 0.6271"}}, "run_times": ["r²SCAN+rVV10 relaxation in VASP, 15 runs (3 to 6 atoms): 58 to 566 s each on 8 vCPUs (AMD EPYC, Intel Xeon).", "r²SCAN+rVV10 relaxation in VASP, 6 runs (6 atoms): 374 to 770 s each on 16 vCPUs (AMD EPYC, Intel Xeon).", "r²SCAN+rVV10 single point and bands in VASP, 2 runs (6 atoms): 167 to 276 s each on 16 vCPUs (AMD EPYC).", "r²SCAN+rVV10 single points in VASP, 2 runs (6 atoms): 478 to 577 s each on 8 vCPUs (AMD EPYC).", "rev-vdW-DF2 relaxation in VASP, 18 runs (3 to 6 atoms): 30 to 708 s each on 8 vCPUs (AMD EPYC, Intel Xeon).", "rev-vdW-DF2 single point and bands in VASP, 2 runs (6 atoms): 128 to 132 s each on 8 vCPUs (AMD EPYC).", "rev-vdW-DF2 single point and bands with spin–orbit coupling in VASP, 2 runs (6 atoms): 442 to 450 s each on 16 vCPUs (Intel Xeon).", "rev-vdW-DF2 single points in VASP, 2 runs (6 atoms): 333 to 365 s each on 8 vCPUs (AMD EPYC).", "optB86b-vdW relaxation in VASP, 18 runs (3 to 6 atoms): 30 to 556 s each on 8 vCPUs (AMD EPYC, Intel Xeon).", "optB86b-vdW single point and bands in VASP, 2 runs (6 atoms): 77 to 169 s each on 8 vCPUs (AMD EPYC).", "optB86b-vdW single points in VASP, 2 runs (6 atoms): 224 to 273 s each on 8 vCPUs (AMD EPYC).", "LDA relaxation in VASP, 18 runs (3 to 6 atoms): 17 to 532 s each on 8 vCPUs (AMD EPYC, Intel Xeon).", "LDA single point and bands in VASP, 2 runs (6 atoms): 113 to 151 s each on 8 vCPUs (AMD EPYC).", "LDA single points in VASP, 2 runs (6 atoms): 151 to 274 s each on 8 vCPUs (AMD EPYC, Intel Xeon).", "HSE06-D3(BJ) single point in VASP, 4 runs (6 atoms): 723 to 2,085 s each on 32 vCPUs (AMD EPYC, Intel Xeon).", "r²SCAN+rVV10 single points with spin in VASP, 2 runs (6 atoms): 309 to 325 s each on 8 vCPUs (AMD EPYC, Intel Xeon).", "r²SCAN+rVV10 single points of the layers, together and alone, in VASP, 2 runs (6 atoms): 198 to 254 s each on 8 vCPUs (AMD EPYC, Intel Xeon)."]}